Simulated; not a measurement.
{"formula": "NbO2", "space_group": "I4_1/a", "property": "the electronic and static permittivities, Born charges and optical vibrations at Γ", "method": {"name": "the dielectric response, starting from the crystal as relaxed in PBE", "program": "our DFT code", "run_in": "PBE", "as_run": ["Our DFT code calculated the response to a field and the vibrations at Γ by perturbation theory in PBE, for the relaxed crystal."], "by_quantity": ["birefringence: PBE, of the electrons alone, at long wavelengths; in size", "refractive index: PBE, of the electrons alone, at long wavelengths"], "in_general": "Perturbation theory gives the electronic permittivity and, except in most magnets, the Born charges. Where it can't take the ground state's functional, another stands in. Harmonic vibrations give the ions' part. Against measurements, r²SCAN's electronic permittivity was typically 5% off (HSE06's 2%), at worst 31% high or 66% low, and the top frequency 3%. Across 120 crystals, r²SCAN's static permittivity was typically 4% off below 20, and 21% above. Our DFT code gives the electrons' response and force constants. A repeat uses VASP. Our own scripts take slopes where runs give only forces or Berry phases, impose symmetry and sum rules, find the modes, and apply Gonze and Lee's formulas.", "caveats": ["In our tests r²SCAN's ε∞ was 7% above measurement in GaAs, but 29% in Cu₂O, whose band edge has d states."]}, "notes": ["Our DFT code calculated the response to a field and the vibrations at Γ by perturbation theory in PBE, for the relaxed crystal."], "caution": "Some of these results are doubtful; see the notes after them.", "values": {"electronic_permittivity": 12.84, "static_permittivity": 40.0, "refractive_index": 3.583, "birefringence": 0.276, "lowest_optical_vibration_at_Γ_in_cm⁻¹": 72, "highest_vibration_at_Γ_without_the_longitudinal_shift_in_cm⁻¹": 728, "highest_vibration_at_Γ_with_the_longitudinal_shift_in_cm⁻¹": 728}, "structure": {"origin_choice": 2, "cell": {"a": 13.785, "c": 6.044}, "sites": [["Nb", "16f", 0.1136, 0.124, 0.4741], ["Nb", "16f", 0.125, 0.3839, 0.2199], ["O", "16f", 0.0133, 0.374, -0.0137], ["O", "16f", 0.0262, 0.376, 0.5047], ["O", "16f", 0.1249, 0.0231, 0.7482], ["O", "16f", 0.1253, 0.0134, 0.2578]], "relaxed_in": "PBE", "starting_structure": "a measured one from the Crystallography Open Database"}, "notes_on_the_results": {"notes": ["Electronic permittivity ε∞, with the ions held: 13.49 in the plane of a and b and 11.54 along c, with a mean of 12.84. Well below the gap and above the vibrations, the mean gives a refractive index of 3.583, and the birefringence is 0.276, with the lower index for a field along c. In PBE, whose gaps are usually too narrow, the least direct gap is only 0.59 eV, so the index and the figures that follow from it may be too large. In our tests r²SCAN's ε∞ was 7% above measurement in GaAs, but 29% in Cu₂O, whose band edge has d states.", "Born charges in e, as means over directions: Nb1 +5.66 (principal values +3.83, +5.08 and +8.06), Nb2 +4.34 (principal values +2.02, +2.85 and +8.15), O1 −1.96 (principal values −4.22, −1.43 and −0.23), O2 −2.75 (principal values −4.24, −2.91 and −1.11), O3 −3.01 (principal values −4.95, −2.95 and −1.13), O4 −2.28 (principal values −4.92, −1.40 and −0.52).", "Static permittivity, with the ions free and the cell held: 46.9 in the plane of a and b and 26.3 along c, with a mean of 40.0. Of the 27.2 that the ions add to the mean, 10.0 comes from the vibration at 126 cm⁻¹ (kinetic energy 69% Nb and 31% O), 3.82 from that at 237 cm⁻¹ (90% O and 10% Nb) and 3.08 from that at 220 cm⁻¹ (83% O and 17% Nb). The lowest vibration that adds 0.1 or more is at 88 cm⁻¹ (57% Nb and 43% O), and adds 0.92. The polar vibrations' mean frequency, weighted by what each adds and taken over inverse squares, is 166 cm⁻¹.", "Optical vibrations at Γ, without the longitudinal shift, run from 72 to 728 cm⁻¹, and number 141. The lowest one's kinetic energy is 88% Nb and 12% O, and the highest one's 98% O. With the field that a long polar wave brings, the polar vibrations reach 718 cm⁻¹ at most, so the highest frequency is still the 728 of one that isn't polar."], "on_the_method": {"caveats": ["In PBE, whose gaps are usually too narrow, the least direct gap is only 0.59 eV, so the index and the figures that follow from it may be too large."]}}, "run_times": {"this_calculation": ["Our DFT code, PBE DFPT Γ-point phonons, permittivity and Born charges with their ground state (48 atoms, 81 k-points, 160-point k-mesh for the field's response in a reduced basis): 80 min on 32 vCPUs (Intel Xeon)."]}}